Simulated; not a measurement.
{"formula": "Hf6MnBi2", "space_group": "P-62m", "property": "Bader charges", "method": {"name": "r²SCAN, with Bader's analysis of the density", "program": "our DFT code", "known_error": "In our tests on over 100 crystals, our DFT code's and VASP's mean charges of an element differed by 0.01 e in the median, and by about 0.3 e at most, in perchlorates, where our DFT code's match a calculation with all the electrons."}, "notes": ["A Bader charge is not an oxidation state: in a salt it's usually smaller, and in an alloy it also counts how the atoms share the space.", "Our own script averages the atoms' charges, and gives any maximum of the density on a bond between two like atoms of a non-metal or metalloid to those atoms.", "Electrons between the atoms, as in an electride, count as an atom's unless the density has a maximum there.", "The values leave out spin–orbit coupling.", "The remaining notes are on the crystal's structure and ground state.", "r²SCAN can give a metal moments that are too large, or that the real one lacks, and can choose the wrong order."], "values": {"mean_charges_e": {"Hf": 0.88, "Mn": -1.9, "Bi": -1.68}, "mean_basin_volumes_Å3": {"Hf": 18.6, "Mn": 21.2, "Bi": 31.5}}, "structure": {"cell": {"a": 7.775, "c": 3.743}, "sites": [["Hf", "3f", 0.3856, 0, 0], ["Hf", "3g", 0.7629, 0, 0.5], ["Mn", "1a", 0, 0, 0], ["Bi", "2d", "1/3", "2/3", 0.5]], "relaxed_in": "r²SCAN", "starting_structure": "a calculated one from the Open Quantum Materials Database"}, "ground_state": {"method": "r²SCAN", "program": "our DFT code", "energy_above_hull_meV_per_atom": 36, "magnetic_order": "antiferromagnetic"}, "run_times": {"this_property": ["Our DFT code, r²SCAN single point with Bader charges (18 atoms, 240 k-points, spin-polarised): 1.8 min on 16 vCPUs (AMD EPYC)."]}}